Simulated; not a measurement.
{"formula": "Ta6Mo", "space_group": "C2/m", "property": "Bader charges", "method": {"name": "r²SCAN, with Bader's analysis of the density", "program": "our DFT code", "known_error": "In our tests on over 100 crystals, our DFT code's and VASP's mean charges of an element differed by 0.01 e in the median, and by about 0.3 e at most, in perchlorates, where our DFT code's match a calculation with all the electrons."}, "notes": ["Sites are numbered by element in the order of the structure's list, and are given only where an element's atoms differ by 0.05 e or more.", "A Bader charge is not an oxidation state: in a salt it's usually smaller, and in an alloy it also counts how the atoms share the space.", "Our own script averages the atoms' charges, and gives any maximum of the density on a bond between two like atoms of a non-metal or metalloid to those atoms.", "Electrons between the atoms, as in an electride, count as an atom's unless the density has a maximum there.", "The values leave out spin–orbit coupling."], "values": {"mean_charges_e": {"Ta": 0.11, "Mo": -0.64}, "charges_of_unlike_sites_e": {"Ta1": -0.01, "Ta2": 0.18, "Ta3": 0.16}, "mean_basin_volumes_Å3": {"Ta": 17.6, "Mo": 18.2}}, "structure": {"cell": {"a": 10.389, "b": 3.258, "c": 7.384, "beta": 98.35}, "sites": [["Ta", "4i", 0.1429, 0, 0.4347], ["Ta", "4i", 0.2952, 0, 0.8605], ["Ta", "4i", 0.4283, 0, 0.2765], ["Mo", "2a", 0, 0, 0]], "relaxed_in": "r²SCAN", "starting_structure": "a calculated one from the Alexandria database"}, "ground_state": {"method": "r²SCAN", "program": "our DFT code", "energy_above_hull_meV_per_atom": 8, "magnetic_order": "none"}, "run_times": {"this_property": ["Our DFT code, r²SCAN single point with Bader charges (7 atoms, 750 k-points): 14 s on 16 vCPUs (AMD EPYC)."]}}